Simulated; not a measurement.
{"material": "Ir(111) on Si₃N₄(0001) (α-silicon nitride structure)", "family": "metal films on covalent crystals", "design": {"metal": "Ir(111)", "substrate": "alpha-Si3N4(0001)"}, "interface": "Ir(111) on Si₃N₄(0001) (α-silicon nitride structure)", "metal_structure": "fcc", "model": "A clean film on a clean face, at 0 K. It is strained to a common cell with at least six of its atoms to a layer, and never to a smaller one or a multiple of that, even where the two lattices match, so it usually meets the face at many different sites. The work of adhesion is the work to part them, or twice the metal's surface energy if that is less. The contact angle follows from it by the Young–Dupré equation.", "method": "r²SCAN+rVV10 with PAW at 450 eV, in the DFT code. The learned potential PET-MAD searched for the face's reconstruction and the film's placing, and DFT relaxed the lowest that it found, with the ceramic's lower half held and the film's outer layers rigid. There is no dipole correction. Each material's crystal and surface energy, and an insulator's band edges, were calculated once beforehand, and aren't among this design's timed runs.", "check_against_measurements": {"summary": "This method failed its check. The work of adhesion was compared with published wetting, mostly read at second hand. Nearly all is of liquid drops, whose works were divided by 0.78, the median ratio of the liquids' measured tensions to the calculated surface energies. On 27 pairs, changes were 0.65 J/m² off, where 0.45 was allowed and predicting none gives 0.61, and the values were 0.7 J/m² too high on average, perhaps because the measured faces were oxidised. Changes of metal on one crystal were 0.44 off, against 0.70, and changes of crystal 0.92, against 0.36. The angle was not scored, and the height and the barrier are unchecked. Only six of the listed crystals were compared, and no film of Sb, Bi or a compound.", "properties": {}}, "known_limit": "The work to part is the strained film's, while the metal's surface energy is the unstrained one. The contact angle, the cap on the work of adhesion and any interface energy therefore mix the two, and may be biased where the strain changes the film's area by over 5%, as it does in this cell. The size of that bias wasn't calculated.", "work_of_adhesion_J_per_m2": 1.81, "work_to_part_J_per_m2": 1.81, "work_to_part_before_sides_relax_J_per_m2": 3.44, "work_to_part_by_PET_MAD_J_per_m2": 1.45, "contact_angle_degrees": 112, "metal_surface_energy_J_per_m2": 2.91, "ceramic_surface_energy_mean_of_both_faces_J_per_m2": 2.71, "first_layer_above_highest_ceramic_atom_angstrom": 2.03, "first_layer_to_nearest_ceramic_atom": {"Ir–N": {"least_angstrom": 2.14, "mean_angstrom": 2.52}, "Ir–Si": {"least_angstrom": 2.37, "mean_angstrom": 3.0}}, "in_the_top_angstrom_of_a_cell_of_the_bare_face": "4 N and 3 Si", "area_angstrom2": 51.9, "film_principal_strains": [-0.0482, -0.0482], "angle_as_laid_between_film_shortest_in_plane_bond_and_face_shortest_repeat_degrees": 0.0, "k_mesh": [4, 4, 1], "electron_barrier_with_HSE06_edges_eV": 4.22, "ceramic_HSE06_gap_on_its_mesh_eV": 6.14, "barrier_range_over_the_middle_atoms_eV": 0.39, "barrier_definition": "The bulk's HSE06 conduction edge, lined up on the electrostatic potential at the slab's middle atoms, less the slab's r²SCAN+rVV10 Fermi level. The range is the span of those atoms' line-ups. That span is between single sites of a thin, relaxed slab, and isn't the mean's error. In 173 test designs the innermost atoms alone moved the mean by at most about 0.25 eV.", "bulk_HSE06_and_r2SCAN_edges_seconds_on_16_CPUs": 224, "crystals": ["Si₃N₄ is indexed in P31c, with a = 7.742 Å, c = 5.614 Å, as DFT relaxed it. It started from the Materials Project's entry mp-2245, which PET-MAD relaxed first."], "structure_relaxed_by_PET_MAD": {"cell_angstrom": [[-3.871, 6.705, 0.0], [-7.742, 0.0, 0.0], [0.0, 0.0, 30.44]], "elements": ["N", "N", "N", "Si", "Si", "Si", "N", "N", "Si", "Si", "Si", "N", "N", "N", "N", "N", "N", "Si", "Si", "Si", "N", "N", "Si", "Si", "Si", "N", "N", "N", "N", "N", "N", "Si", "Si", "Si", "N", "N", "Si", "Si", "Si", "N", "N", "N", "N", "N", "N", "Si", "Si", "Si", "N", "N", "Si", "Si", "Si", "N", "N", "N", "Ir", "Ir", "Ir", "Ir", "Ir", "Ir", "Ir", "Ir", "Ir", "Ir", "Ir", "Ir", "Ir", "Ir", "Ir", "Ir", "Ir", "Ir", "Ir", "Ir", "Ir", "Ir", "Ir", "Ir", "Ir", "Ir", "Ir", "Ir", "Ir", "Ir", "Ir", "Ir", "Ir", "Ir", "Ir", "Ir"], "positions_angstrom": [[-5.569, 2.568, 6.002], [-2.764, 0.285, 5.84], [-2.72, 3.748, 5.825], [-1.308, 0.948, 6.092], [-4.232, 3.606, 6.315], [-6.131, 0.968, 6.135], [-7.563, 0.58, 5.5], [-7.802, 4.51, 6.773], [-9.345, 3.77, 7.065], [-7.491, 6.225, 7.026], [-6.5, 3.534, 7.199], [-5.12, 4.563, 7.389], [-8.894, 2.123, 7.353], [-5.298, 0.027, 7.271], [-6.613, 2.628, 8.675], [-9.908, 4.387, 8.635], [-6.737, 6.373, 8.647], [-8.056, 1.694, 8.775], [-9.969, 6.11, 8.722], [-5.188, 5.599, 8.76], [-11.6, 6.704, 8.706], [-3.873, 2.236, 9.574], [-3.649, 0.549, 9.915], [-2.522, 3.27, 9.915], [-5.442, 2.886, 9.915], [-1.242, 2.114, 10.137], [-5.29, 0.019, 10.137], [-5.081, 4.572, 10.137], [-6.053, 2.309, 11.438], [-2.846, 0.315, 11.442], [-2.716, 4.087, 11.438], [-1.32, 1.128, 11.578], [-4.188, 4.999, 11.573], [-6.111, 0.579, 11.57], [-0.003, 0.0, 11.586], [-7.741, 4.472, 12.368], [-9.309, 3.838, 12.716], [-7.51, 6.147, 12.715], [-6.408, 3.43, 12.715], [-5.113, 4.577, 12.95], [-8.964, 2.142, 12.951], [-9.152, 6.695, 12.946], [-6.656, 2.583, 14.226], [-9.923, 4.478, 14.224], [-6.652, 6.351, 14.227], [-8.123, 1.69, 14.426], [-9.965, 6.194, 14.422], [-5.143, 5.531, 14.424], [-3.875, 6.707, 14.517], [-3.871, 2.235, 14.634], [-3.583, 0.673, 15.349], [-2.666, 3.269, 15.348], [-5.366, 2.762, 15.35], [-1.357, 2.211, 15.736], [-5.158, 0.076, 15.732], [-5.099, 4.425, 15.735], [-9.157, 8.174, 17.346], [-6.368, 8.094, 17.348], [-11.612, 8.186, 18.23], [-7.725, 6.02, 18.273], [-5.15, 5.96, 18.23], [-10.321, 5.964, 18.229], [-10.269, 10.389, 18.272], [-7.693, 10.553, 17.349], [-12.954, 10.405, 18.268], [-10.274, 8.938, 20.495], [-7.738, 8.929, 19.531], [-12.943, 8.935, 20.516], [-9.008, 6.736, 20.517], [-6.473, 6.737, 20.5], [-11.61, 6.7, 20.442], [-11.61, 11.17, 20.468], [-9.008, 11.132, 20.517], [-14.212, 11.129, 20.493], [-11.611, 9.68, 22.727], [-9.031, 9.68, 22.727], [-6.45, 9.68, 22.727], [-10.321, 7.445, 22.727], [-7.74, 7.445, 22.727], [-5.16, 7.445, 22.727], [-9.031, 5.21, 22.727], [-6.45, 5.21, 22.727], [-3.869, 5.21, 22.727], [-9.03, 8.19, 24.94], [-6.45, 8.19, 24.94], [-11.611, 8.19, 24.94], [-7.74, 5.955, 24.94], [-5.16, 5.955, 24.94], [-10.321, 5.955, 24.94], [-10.321, 10.425, 24.94], [-7.74, 10.425, 24.94], [-12.902, 10.425, 24.94]]}, "structure_relaxed_by_DFT": {"cell_angstrom": [[-3.871, 6.705, 0.0], [-7.742, 0.0, 0.0], [0.0, 0.0, 30.44]], "elements": ["N", "N", "N", "Si", "Si", "Si", "N", "N", "Si", "Si", "Si", "N", "N", "N", "N", "N", "N", "Si", "Si", "Si", "N", "N", "Si", "Si", "Si", "N", "N", "N", "N", "N", "N", "Si", "Si", "Si", "N", "N", "Si", "Si", "Si", "N", "N", "N", "N", "N", "N", "Si", "Si", "Si", "N", "N", "Si", "Si", "Si", "N", "N", "N", "Ir", "Ir", "Ir", "Ir", "Ir", "Ir", "Ir", "Ir", "Ir", "Ir", "Ir", "Ir", "Ir", "Ir", "Ir", "Ir", "Ir", "Ir", "Ir", "Ir", "Ir", "Ir", "Ir", "Ir", "Ir", "Ir", "Ir", "Ir", "Ir", "Ir", "Ir", "Ir", "Ir", "Ir", "Ir", "Ir"], "positions_angstrom": [[-5.569, 2.568, 6.002], [-2.764, 0.285, 5.84], [-2.72, 3.748, 5.825], [-1.308, 0.948, 6.092], [-4.232, 3.606, 6.315], [-6.131, 0.968, 6.135], [-7.563, 0.58, 5.5], [-7.802, 4.51, 6.773], [-9.345, 3.77, 7.065], [-7.491, 6.225, 7.026], [-6.5, 3.534, 7.199], [-5.12, 4.563, 7.389], [-8.894, 2.123, 7.353], [-5.298, 0.027, 7.271], [-6.613, 2.628, 8.675], [-9.908, 4.387, 8.635], [-6.737, 6.373, 8.647], [-8.056, 1.694, 8.775], [-9.969, 6.11, 8.722], [-5.188, 5.599, 8.76], [-11.6, 6.704, 8.706], [-3.873, 2.236, 9.574], [-3.649, 0.549, 9.915], [-2.522, 3.27, 9.915], [-5.442, 2.886, 9.915], [-1.242, 2.114, 10.137], [-5.29, 0.019, 10.137], [-5.081, 4.572, 10.137], [-6.056, 2.308, 11.438], [-2.846, 0.312, 11.441], [-2.716, 4.089, 11.438], [-1.322, 1.128, 11.569], [-4.188, 4.998, 11.566], [-6.111, 0.578, 11.562], [-0.004, 0.0, 11.589], [-7.742, 4.47, 12.38], [-9.312, 3.833, 12.706], [-7.513, 6.148, 12.706], [-6.405, 3.431, 12.706], [-5.107, 4.574, 12.952], [-8.97, 2.137, 12.953], [-9.154, 6.698, 12.948], [-6.651, 2.575, 14.214], [-9.93, 4.474, 14.213], [-6.649, 6.359, 14.214], [-8.114, 1.69, 14.41], [-9.968, 6.183, 14.406], [-5.15, 5.538, 14.409], [-3.874, 6.706, 14.522], [-3.87, 2.234, 14.579], [-3.58, 0.678, 15.325], [-2.672, 3.266, 15.324], [-5.363, 2.758, 15.324], [-1.336, 2.236, 15.736], [-5.145, 0.044, 15.731], [-5.135, 4.43, 15.734], [-9.115, 8.183, 17.313], [-6.399, 8.125, 17.31], [-11.616, 8.179, 18.01], [-7.751, 5.98, 17.979], [-5.144, 5.961, 18.01], [-10.328, 5.968, 18.006], [-10.295, 10.429, 17.976], [-7.707, 10.506, 17.313], [-12.911, 10.406, 17.974], [-10.297, 8.944, 20.194], [-7.741, 8.937, 19.543], [-12.936, 8.934, 20.244], [-9.018, 6.735, 20.246], [-6.467, 6.722, 20.192], [-11.611, 6.703, 20.193], [-11.614, 11.175, 20.14], [-9.01, 11.143, 20.244], [-14.199, 11.149, 20.19], [-11.61, 9.682, 22.457], [-9.029, 9.682, 22.457], [-6.448, 9.682, 22.457], [-10.319, 7.447, 22.457], [-7.738, 7.447, 22.457], [-5.158, 7.447, 22.457], [-9.029, 5.212, 22.457], [-6.448, 5.212, 22.457], [-3.868, 5.212, 22.457], [-9.029, 8.192, 24.671], [-6.448, 8.192, 24.671], [-11.61, 8.192, 24.671], [-7.738, 5.957, 24.671], [-5.158, 5.957, 24.671], [-10.319, 5.957, 24.671], [-10.319, 10.427, 24.671], [-7.738, 10.427, 24.671], [-12.9, 10.427, 24.671]]}, "notes_on_the_results": {"warnings": ["Relaxed from where they part, the two sides would give 2.26 J/m². The work to part is less, since a side lies lower when it's relaxed as it was first made."]}, "run_times": ["search of a film's placings with PET-MAD (92 atoms): 91 s on 16 vCPUs (Intel Xeon).", "r²SCAN+rVV10 relaxation of a slab, 5 runs (36 to 92 atoms): 53 to 403 s each on 16 vCPUs (AMD EPYC).", "r²SCAN+rVV10 levels of a slab (92 atoms): 67 s on 16 vCPUs (Intel Xeon)."]}